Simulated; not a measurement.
{"formula": "Na3Cd3OsO8", "space_group": "R-3m", "property": "band gap", "method": {"name": "HSE06, without phonons or spin–orbit coupling", "program": "The DFT code, with its own PAW data", "known_error": "In our one test on a magnet of a 4d or 5d metal HSE06's gap was about 2 eV wider than the measured one, and in 44 magnetic insulators of 3d metals it missed by 0.7 eV on average."}, "notes": ["HSE06 with spin–orbit coupling isn't set up here for magnets.", "Spin–orbit coupling, which is left out, may change this gap.", "An atomic sphere holds only a third to three quarters of a 4d or 5d ion's spin.", "The remaining notes are on the crystal's structure and ground state.", "Without a U, r²SCAN can turn an insulating oxide or halide with moments into a metal.", "The magnetic orders were compared without spin–orbit coupling, which is strong on Os, and can change which is lowest.", "r²SCAN can give a metal moments that are too large, or that the real one lacks, and can choose the wrong order."], "caution": "Some of these results are doubtful; see the notes after them.", "values": {"band_gap_eV": 0.71, "gap_type": null, "least_direct_gap_eV": null, "band_gap_with_spin_orbit_eV": null, "sizes_of_the_largest_moments_within_atomic_spheres_μB": {"Os": 0.53}}, "structure": {"cell": {"a": 6.657, "c": 15.99}, "sites": [["Na", "9d", 0.5, 0, 0.5], ["Cd", "9e", 0.5, 0, 0], ["Os", "3a", 0, 0, 0], ["O", "6c", 0, 0, 0.2664], ["O", "18h", 0.1347, 0.8653, 0.0682]], "relaxed_in": "r²SCAN", "starting_structure": "a calculated one from the Alexandria database"}, "ground_state": {"method": "r²SCAN", "program": "dft", "energy_above_hull_meV_per_atom": 44, "band_gap_eV": 0.0, "band_gap_with_spin_orbit_eV": 0.0, "magnetic_order": "ferromagnetic"}, "notes_on_the_results": {"notes": ["By itself the majority spin has a gap of 0.71 eV, and the minority spin one of 2.00.", "The band edges were sought over the whole zone, but the least direct gap wasn't.", "HSE06's state is the lowest that the DFT code found in a search among other orbitals, spin states and valences, in the ground state's cell and magnetic order.", "It lies 12 meV per atom below the state that HSE06 reaches without a search, which has no gap.", "Its electrons have less symmetry than the structure, which wasn't relaxed in that state.", "A distortion would probably widen the gap.", "The search can miss a lower state, and doesn't try orders of the charges or orbitals that need a larger cell.", "The gap is from a k-mesh of 64 points, and changes by under 1% on one of 216.", "HSE06 can hold up moments and open a false gap in a compound of a 4d or 5d metal that is really a metal, as many ruthenates and molybdates are.", "The structure was relaxed as a metal's, since r²SCAN leaves it no gap.", "The remaining notes are on the crystal's structure and ground state.", "The Os ions lie on a symmetry axis and, by a rough count from the net moment, may have their d level partly filled. Uniform strains that split it led to no clearly lower state, but no run started from a Jahn–Teller distortion that alternates from ion to ion. So r²SCAN could have missed a gap that needs such a distortion, or an order of the orbitals or charges.", "The ground state's Fermi level lies about 0.3 eV above a gap of about 0.9 eV, with 1 electron between them for every 15 atoms."]}, "run_times": {"this_property": ["HSE06 single point (15 atoms, 4×4×4 k-mesh, spin-polarised): 65 s on 16 vCPUs (Intel Xeon).", "HSE06 search for a lower state of the electrons (15 atoms, 4×4×4 k-mesh, spin-polarised): 15 min on 16 vCPUs (Intel Xeon).", "HSE06 single point with a search for the band edges (15 atoms, 4×4×4 k-mesh, spin-polarised): 70 s on 16 vCPUs (Intel Xeon).", "HSE06 single point with a search for the band edges, on a denser k-mesh (15 atoms, 6×6×6 k-mesh, spin-polarised): 3.4 min on 16 vCPUs (Intel Xeon).", "Together these used 5.5 vCPU-hours."]}}